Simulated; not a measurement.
{"formula": "Nb3Ir", "space_group": "Pm-3n", "property": "sound speeds, the Debye temperature, and rough estimates of the thermal conductivity", "method": {"name": "Christoffel's equation for sound, starting from the crystal as relaxed in vdW-DF2", "program": "VASP 6.6.1", "run_in": "vdW-DF2", "by_quantity": ["Debye temperature, longitudinal speed of sound, transverse speed of sound: vdW-DF2, from the elastic constants"], "in_general": "The elastic constants, from strained cells in the ground state's own method, give the speeds and the Debye temperature. Cahill's model gives the conductivity of a glass, and Slack's formula a rough one for the crystal, with no scattering calculated and the anharmonicity guessed from Poisson's ratio. In our test on 51 measured crystals, with r²SCAN's elastic constants, Slack's was typically off by a factor of 2.6, either way. The ground state's own program gives the stresses. Our own scripts fit the elastic constants to them, and apply the published formulas."}, "values": {"longitudinal_sound_speed_of_a_polycrystal_in_km/s": 5.37, "shear_sound_speed_of_a_polycrystal_in_km/s": 2.85, "Debye_mean_of_the_sound_speeds_in_km/s": 3.15, "highest_sound_speed_in_any_direction_in_km/s": 5.89, "lowest_sound_speed_in_any_direction_in_km/s": 2.46, "acoustic_impedance_of_a_polycrystal_in_MRayl": 57.2, "Debye_temperature_from_the_elastic_constants_in_K": 355, "least_lattice_thermal_conductivity_at_300_K_by_Cahill's_model_in_W/(m_K)": 0.8, "lattice_thermal_conductivity_at_300_K_by_Slack's_formula_in_W/(m_K)": null}, "structure": {"cell": {"a": 5.274}, "sites": [["Nb", "6c", 0.25, 0, 0.5], ["Ir", "2a", 0, 0, 0]], "relaxed_in": "vdW-DF2", "starting_structure": "a measured one from the Crystallography Open Database"}, "notes_on_the_results": {"notes": ["Sound, from the elastic constants by VASP's vdW-DF2: in a polycrystal 5.37 km/s lengthwise and 2.85 in shear, from a bulk modulus of 192 GPa, a shear modulus of 86.6 GPa and a density of 10.66 g/cm³. Its acoustic impedance is 57.2 MRayl.", "The three waves' speeds in km/s are 5.89, 2.46 and 2.46 along a. Over all directions they range from 2.46 to 5.89.", "Debye temperature: 355 K, from a mean speed of 3.15 km/s, which is over the single crystal's directions and weights the slowest waves most.", "Cahill's model gives 0.80 W/(m K) at 300 K for the conductivity that its lattice would have as a glass, which is roughly the least that it could have.", "In vdW-DF2 it is a metal, whose electrons carry and scatter heat, so Slack's estimate is left out."]}, "run_times": {"this_calculation": ["The learned potential PET-OMat, finite-difference Hessian to precondition DFT's relaxation, 2 runs (8 atoms): 7 s each on 4 vCPUs (Intel Xeon).", "VASP, vdW-DF2 relaxation in a fixed cell for the elastic constants, 2 runs (8 atoms, 13×13×13 k-mesh, 3 steps): 21 min each on 16 vCPUs (AMD EPYC).", "Together these used 11 vCPU-hours."]}}